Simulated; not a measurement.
{"formula": "LiGdTe2", "space_group": "R-3m", "property": "orbital make-up of the electronic states", "method": {"name": "r²SCAN+rVV10, with Löwdin's projections of the states", "program": "our DFT code", "known_error": "In our tests on 61 crystals, our DFT code and VASP agreed within 0.05 eV on a centre and 1 point on a share nine times in ten, but another choice of orbitals often changes a share by 10 to 60% of itself, and typically moves a centre by 0.1 eV, or by 0.3 for an early metal's d and 0.7 for a metal's p."}, "notes": ["Our DFT code projects the states on free atoms' orbitals, made orthogonal by Löwdin's method, and our own script averages over energy, so counts and shares are approximate.", "A shell's centre is the mean energy of the middle 80% of its filled states, over all its element's atoms, and its marks are the means around their 10% and 90% points. Its count includes its share of the bonds, so a formally empty shell has one too.", "r²SCAN puts Gd's filled 4f states about 3 eV too high, and its empty ones too low.", "Energies are from the valence-band top, and states are counted down to −12 eV, or −17 for Gd 5d, Te 5s and Te 5p. A shell may have gaps between its marks, so its centre is a mean and needn't be a level. Weight in a distant band can pull a mark far out, and the centre too.", "The shares of the highest filled and the lowest empty state are means over any states that are degenerate with them. Those within 0.3 eV can differ, since a flatter band nearby can outweigh that state.", "The rest of the states lies in shells that aren't named, such as most elements' outer s, or in no orbital, as between the atoms. Most metals' empty p shells aren't projected on, so their neighbours' counts and shares take in part of that weight.", "The d shell of Gd is wide enough to take in part of the neighbours' states, so its weight in the filled states can be too high.", "These states are calculated without spin–orbit coupling, which would split Gd 4f and Te 5p.", "The remaining notes are on the crystal's structure and ground state.", "The gap in r²SCAN+rVV10 is typically 20 to 30% too narrow, by our tests.", "With spin–orbit coupling a gap in r²SCAN+rVV10 is usually too narrow, so it needn't be nearer the real one than the gap without.", "r²SCAN+rVV10 can choose the wrong magnetic order, or give one to a crystal that really has none."], "structure": {"cell": {"a": 4.359, "c": 21.055}, "sites": [["Li", "3a", 0, 0, 0], ["Gd", "3b", 0, 0, 0.5], ["Te", "6c", 0, 0, 0.2524]], "relaxed_in": "r²SCAN+rVV10", "starting_structure": "a calculated one, made by putting other elements into a structure from the Materials Project or the Crystallography Open Database and relaxing it with the learned potential PET-OMat"}, "values": {"filled_shells": {"Gd 5d": {"electrons_per_atom": 1.9, "centre_eV": null, "lower_mark_eV": null, "upper_mark_eV": -1.1}, "Gd 4f": {"electrons_per_atom": 7.1, "centre_eV": -5.18, "lower_mark_eV": -5.2, "upper_mark_eV": -5.2}, "Te 5s": {"electrons_per_atom": 1.7, "centre_eV": -10.34, "lower_mark_eV": -10.7, "upper_mark_eV": -9.4}, "Te 5p": {"electrons_per_atom": 4.8, "centre_eV": -1.92, "lower_mark_eV": -3.2, "upper_mark_eV": -0.8}}, "shares_within_0.3_eV_of_the_valence_band_top_percent": {"Te 5p": 90, "Gd 4f": 5, "Gd 5d": 3, "the rest": 2}, "shares_within_0.3_eV_of_the_conduction_band_bottom_percent": {"Gd 5d": 75, "Gd 4f": 9, "Te 5p": 8, "the rest": 8}, "shares_of_the_highest_filled_state_percent": {"Te 5p": 89, "Gd 4f": 8, "the rest": 3}, "shares_of_the_lowest_empty_state_percent": {"Gd 5d": 85, "Te 5p": 7, "the rest": 8}}, "ground_state": {"method": "r²SCAN+rVV10", "program": "our DFT code", "energy_above_hull_meV_per_atom": 0, "magnetic_order": "antiferromagnetic"}, "notes_on_the_results": {"notes": ["Part of Gd 5d lies far down, among the s bands, which pull its lower mark down to −9.1 eV, and can pull its centre too, which comes out at −2.68 eV, so neither is given as a value."]}, "run_times": {"this_property": ["Our DFT code, r²SCAN+rVV10 single point with density of states (8 atoms, 144 k-points, 1,352-point k-mesh for the density of states, spin-polarised): 56 s on 16 vCPUs (AMD EPYC)."]}}